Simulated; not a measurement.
{"formula": "Mg3Zr", "space_group": "P4/nmm", "property": "relaxed structure and formation energy", "method": {"name": "r²SCAN", "program": "dft", "known_error": "On alloys and other crystals with few anions or none in our tests, it missed measured formation enthalpies by 0.05 eV per atom and volumes by 1.5% on average. Its competing phases and elements may have used any of our builds. Put on one zero, their energies agreed within 0.13 meV per atom in nine of ten, but about one magnetic run in fifty ended in another state."}, "notes": ["A learned potential took the relaxation's first steps, and DFT finished it. No distortion of lower symmetry was looked for, except any that an order of spins or orbitals brings, so the crystal may be unstable against one.", "The hull is built from a list of measured and predicted phases of these elements, in the same method. Most of those were relaxed by a learned potential and then loosely by DFT, which in a few left the potential's cell as it was.", "In our tests the cohesive energies of 22 transition metals missed by 0.4 eV per atom on average, and a compound carries its elements' errors in proportion.", "The states at the Fermi level are averaged over about 0.1 eV.", "A label such as Mg1 counts that element's sites, in the structure's order.", "The formation energy is relative to hcp Mg and ω-Zr (lower in r²SCAN than its usual form)."], "caution": "Some of these results are doubtful; see the notes after them.", "structure": {"origin_choice": 2, "cell": {"a": 3.094, "c": 19.024}, "sites": [["Mg", "2c", 0.25, 0.25, 0.0618], ["Mg", "2c", 0.25, 0.25, 0.3097], ["Mg", "2c", 0.25, 0.25, 0.8145], ["Zr", "2c", 0.25, 0.25, 0.5593]], "relaxed_in": "r²SCAN", "before_relaxation": {"source": "a calculated one from the Alexandria database", "space_group": "P4/nmm", "origin_choice": 2, "cell": {"a": 3.119, "c": 18.779}, "sites": [["Mg", "2c", 0.25, 0.25, 0.0619], ["Mg", "2c", 0.25, 0.25, 0.3099], ["Mg", "2c", 0.25, 0.25, 0.8146], ["Zr", "2c", 0.25, 0.25, 0.56]]}}, "values": {"formation_energy_eV_per_atom": 0.002, "energy_above_hull_meV_per_atom": 13, "cohesive_energy_eV_per_atom": 2.7, "band_gap_eV": 0.0, "states_at_fermi_level_per_eV_per_atom": 0.55, "unenhanced_sommerfeld_coefficient_mJ_per_K2_per_mol_of_atoms": 1.29, "density_g_per_cm3": 2.99, "volume_Å3_per_atom": 22.76, "magnetic_order": "none", "dimensions_of_bonding": 3, "is_polar": false, "nearest_neighbours_Å": {"Mg–Mg": 3.09, "Zr–Zr": 3.09}, "neighbours": {"Mg1": "12 Mg (4 at 3.09 and 8 at 3.21 Å) [cuboctahedron]", "Mg2": "8 Mg (4 at 3.09 and 4 at 3.22 Å) and 4 Zr at 3.32 Å [cuboctahedron]", "Mg3": "12 Mg (4 at 3.09, 4 at 3.21 and 4 at 3.22 Å) [cuboctahedron]", "Zr": "8 Zr (4 at 3.09 and 4 at 3.14 Å) and 4 Mg at 3.32 Å [cuboctahedron]"}, "lowest_mixture_of_other_formulas": [{"formula": "MgZr", "space_group": "P4/nmm", "share_of_atoms": 0.5, "formation_energy_eV_per_atom": -0.023, "structure_is_from": "OQMD"}, {"formula": "Mg", "share_of_atoms": 0.5}], "energy_above_that_mixture_meV_per_atom": 13}, "notes_on_the_results": {"notes": ["In a separate calculation of its elastic constants at 0 K, a strain lowered the structure's energy, so it came out mechanically unstable. These values are for it undistorted.", "Learned potentials relaxed some other structures of this formula and put them higher, and DFT didn't calculate them, so one may still be lower. The nearest are in space groups Pm-3m, P6_3/mmc and Pmm2, and are estimated to lie about 45, 50 and 115 meV per atom higher.", "The relaxed crystal is itself among the listed phases, one from Alexandria.", "No lower state came from starting with parallel or opposed spins. The first, coarse run had moments, which died in the relaxation."]}, "run_times": {"relaxation_and_ground_state": ["The learned potential PET-MAD, first guess at the structure, which DFT may not use (8 atoms): 9 s on 4 vCPUs (Intel Xeon).", "r²SCAN single point, 8 runs (8 atoms): from 6 s (256 k-points, light settings) to 18 s (196 k-points, spin-polarised, light settings) on 4 vCPUs, summing to 88 s.", "r²SCAN single point, 3 runs (16 atoms, spin-polarised, light settings): from 8 s (100 k-points) to 11 s (98 k-points) on 16 vCPUs (AMD EPYC), summing to 29 s.", "r²SCAN relaxation, 3 runs (8 atoms): from 7 s (484 k-points, 4 steps) to 17 s (196 k-points, spin-polarised, 8 steps) on 16 vCPUs (AMD EPYC), summing to 39 s.", "r²SCAN single point with band energies (8 atoms, 242 k-points, bands at 147 k-points): 9 s on 16 vCPUs (AMD EPYC).", "Together these used 27 vCPU-minutes."]}}